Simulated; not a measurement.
{"formula": "RbPuSe4", "space_group": "P4/nbm", "property": "Bader charges", "method": {"name": "r²SCAN+rVV10, with Bader's analysis of the density", "program": "our DFT code", "known_error": "In our tests on over 100 crystals, our DFT code's and VASP's mean charges of an element differed by 0.01 e in the median, and by about 0.3 e at most, in perchlorates, where our DFT code's match a calculation with all the electrons."}, "notes": ["A Bader charge is not an oxidation state: in a salt it's usually smaller, and in an alloy it also counts how the atoms share the space.", "Our own script averages the atoms' charges, and gives any maximum of the density on a bond between two like atoms of a non-metal or metalloid to those atoms.", "The values leave out spin–orbit coupling.", "The remaining notes are on the crystal's structure and ground state.", "A partly filled 5f shell has several states in r²SCAN, and a calculation can end in one that is up to 0.1 eV per atom above the lowest, with another gap and another ranking of the magnetic orders.", "r²SCAN puts the filled 5f levels of plutonium too high and the empty ones too low, so the real gap may be much wider than r²SCAN's.", "The ground state's band edges weren't searched for again with spin–orbit coupling, so its gap with that may be too wide. The ground state's two gaps alone don't show whether spin–orbit coupling has inverted the bands.", "With spin–orbit coupling a gap in r²SCAN+rVV10 is usually too narrow, unless the bands are inverted, so it needn't be nearer the real one than the gap without.", "r²SCAN+rVV10 can choose the wrong magnetic order, or give one to a crystal that really has none."], "caution": "The crystal's structure or ground state is in some doubt; see the notes after the results.", "structure": {"origin_choice": 2, "cell": {"a": 6.322, "c": 8.553}, "sites": [["Rb", "2a", 0.25, 0.25, 0], ["Pu", "2b", 0.25, 0.25, 0.5], ["Se", "8m", 0.1158, 0.8842, 0.296]], "relaxed_in": "r²SCAN+rVV10", "starting_structure": "a calculated one from the Alexandria database"}, "values": {"mean_charges_e": {"Rb": 0.81, "Pu": 1.71, "Se": -0.63}, "mean_basin_volumes_Å3": {"Rb": 28.8, "Pu": 20.6, "Se": 30.4}}, "ground_state": {"method": "r²SCAN+rVV10", "program": "our DFT code", "energy_above_hull_meV_per_atom": 11, "magnetic_order": "antiferromagnetic"}, "notes_on_the_results": {"notes": ["The remaining notes are on the crystal's structure and ground state.", "The ground state's moments on plutonium are the spins alone, without the orbital moments that spin–orbit coupling brings. The real moments on plutonium, and their order, may be quite different, or they may vanish.", "In its magnetic order, a distortion shifts atoms by up to 0.02 Å, which is averaged out in the structure that is given."]}, "run_times": {"this_property": ["Our DFT code, r²SCAN+rVV10 single point with Bader charges (24 atoms, 90 k-points, spin-polarised): 10 min on 16 vCPUs (AMD EPYC)."]}}